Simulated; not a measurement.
{"formula": "Y3In5S12", "space_group": "P2_1/m", "property": "elastic stiffness", "method": {"name": "r²SCAN, from the stresses under strains of about 1% with the atoms relaxed, at 0 K", "program": "dft", "known_error": "In our tests of r²SCAN on semiconductors and insulators without moments, the bulk modulus was typically 6% from the measured one (167 crystals), and the shear modulus 4%, mostly too high (57)."}, "notes": ["The constants are the independent ones, in Voigt's notation, with x along a and y in the plane of a and b.", "The first three moduli are a polycrystal's, as Hill's means of Reuss's and Voigt's bounds, and they give the sound speeds and the Debye temperature. The hydrostatic bulk modulus is a single crystal's, in the limit of zero pressure. The minimum conductivity is Cahill's estimate of what vibrations alone would carry in the same solid fully disordered, at high temperature, and isn't the crystal's.", "An elastically stable crystal can still have unstable vibrations.", "The remaining notes are on the crystal's structure and ground state.", "The gap in r²SCAN is typically 20 to 30% too narrow, by our tests."], "values": {"bulk_modulus_GPa": 64.5, "shear_modulus_GPa": 26.7, "young_modulus_GPa": 70.4, "poisson_ratio": 0.32, "elastically_stable": true, "elastic_constants_GPa": {"C11": 122, "C12": 48.0, "C13": 50.1, "C22": 123, "C23": 30.0, "C33": 97.1, "C44": 12.9, "C55": 30.4, "C66": 30.6, "C15": -9.0, "C25": -6.0, "C35": -10.1, "C46": -2.6}, "density_g_per_cm3": 4.51, "hydrostatic_bulk_modulus_GPa": 62.4, "bulk_modulus_bounds_GPa": [62.4, 66.5], "shear_modulus_bounds_GPa": [24.3, 29.1], "universal_anisotropy_index": 1.0, "bulk_over_shear_modulus": 2.41, "young_moduli_along_x_y_z_GPa": [86.8, 103, 74.3], "linear_compressibilities_along_x_y_z_per_TPa": [3.45, 5.2, 7.38], "longitudinal_sound_speed_km_per_s": 4.71, "transverse_sound_speed_km_per_s": 2.43, "mean_sound_speed_km_per_s": 2.73, "debye_temperature_K": 287, "minimum_lattice_thermal_conductivity_W_per_m_K": 0.67}, "structure": {"cell": {"a": 10.954, "b": 3.889, "c": 21.321, "beta": 96.06}, "sites": [["Y", "2e", 0.0294, 0.25, 0.4119], ["Y", "2e", 0.7131, 0.25, 0.7149], ["Y", "2e", 0.9149, 0.25, 0.2352], ["In", "2e", 0.2396, 0.25, 0.9413], ["In", "2e", 0.3507, 0.25, 0.6666], ["In", "2e", 0.5446, 0.25, 0.1745], ["In", "2e", 0.6509, 0.25, 0.527], ["In", "2e", 0.8339, 0.25, 0.8859], ["S", "2e", 0.0602, 0.25, 0.8591], ["S", "2e", 0.1347, 0.25, 0.038], ["S", "2e", 0.1647, 0.25, 0.2106], ["S", "2e", 0.2785, 0.25, 0.3875], ["S", "2e", 0.2918, 0.25, 0.7827], ["S", "2e", 0.4215, 0.25, 0.5526], ["S", "2e", 0.4866, 0.25, 0.2903], ["S", "2e", 0.6073, 0.25, 0.8424], ["S", "2e", 0.6206, 0.25, 0.0623], ["S", "2e", 0.7989, 0.25, 0.3491], ["S", "2e", 0.8759, 0.25, 0.5087], ["S", "2e", 0.9633, 0.25, 0.6842]], "relaxed_in": "r²SCAN", "starting_structure": "a calculated one from the Materials Cloud three-dimensional crystals database, as copied in the data set Massive Atomic Diversity"}, "ground_state": {"method": "r²SCAN", "program": "dft", "energy_above_hull_meV_per_atom": 11, "magnetic_order": "none"}, "run_times": {"this_property": ["r²SCAN relaxation in a fixed cell for the elastic constants, 9 runs (40 atoms, 20 k-points): from 29 s (3 steps) to 92 s (6 steps) on 16 vCPUs (AMD EPYC), summing to 8.7 min."]}}